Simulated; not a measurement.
{"series": "infrared bands: on several surfaces: a surface X displaces CO from Mo(CO)₆", "what_changes": "the surface", "about": "These values are gathered from the members' own records, and the series may have further members that aren't given here. A pair of members is compared in the methods that have both. The methods disagree on it if two put it in opposite orders, each by more than any stated margin, and it's otherwise too close to tell if one is within that margin. Signs are counted likewise. A percentage is null where the mean size is within the margin. Agreement between methods doesn't show that they're right.", "quantities": [{"quantity": "the harmonic wavenumber of the highest heavy-atom stretch of CO on M, after the step, in cm⁻¹", "methods_and_checks": ["Plane-wave PAW DFT on slabs in VASP 6.6.1, with each method's force constants at its own minimum, for the atoms around the named group alone. In the quantity's name, M stands for an added group's central atom, A for one of the face's own atoms other than C, N, O or a chalcogen, and Hal for a halogen. A mean is over r²SCAN+rVV10's modes of that motion, by our code's assignment, whatever their phase or intensity, so neither it nor a highest mode need be where a member's band peaks. The other methods' modes are matched to those. Anharmonicity, which these values lack, lowers a stretch of H by about 4%, or more if it's hydrogen-bonded. Against 27 measured bands of groups on oxides and nitrides, mostly as powders or films, r²SCAN+rVV10's wavenumbers (with anharmonicity for stretches of H, and otherwise harmonic) are a median 1.5% off, or 27 cm⁻¹, with 11 too high. 25 are within 6%, and the worst is 9% off. Of 24 differences of 20 cm⁻¹ or more between like bands, 19 have the right sign, and their median error is 60%. 2 more measured bands couldn't be matched with a calculated one. 1 hadn't finished, and couldn't turn the verdict. That missed our marks, which were a median of 2.5%, nine in ten within 6%, four signs in five, and differences to 50%."], "members": [{"member": "hydroxylated monoclinic HfO₂(-111), with 2.3 terminal OH and 2.3 bridging OH per nm²", "note": "Here it's the highest heavy-atom stretch of CO on Mo.", "r²SCAN+rVV10": 2131.0, "rev-vdW-DF2": 2067.0, "PBEsol": 2084.0}, {"member": "α-cristobalite SiO₂(101) with 4.9 single silanols per nm²", "note": "Here it's the highest heavy-atom stretch of CO on Mo.", "r²SCAN+rVV10": 2137.0, "rev-vdW-DF2": 2075.0, "PBEsol": 2096.0}, {"member": "β-Si₃N₄(0001) with 6.0 NH₂ and 6.0 NH per nm²", "note": "Here it's the highest heavy-atom stretch of CO on Mo.", "r²SCAN+rVV10": 2125.0, "rev-vdW-DF2": 2063.0, "PBEsol": 2083.0}], "agreement": {"margin": 10.0, "all methods": {"on_each_member's_sign": {"agree": 3, "disagree": 0}, "on_each_pair's_order": {"agree": 1, "disagree": 0, "too_close_to_tell": 2}}, "rev-vdW-DF2 against r²SCAN+rVV10": {"on_each_member's_sign": {"agree": 3, "disagree": 0}, "on_each_pair's_order": {"agree": 1, "disagree": 0, "too_close_to_tell": 2}, "mean_difference": -62.7, "mean_absolute_difference_as_percent_of_the_mean_size": 2.9, "mean_absolute_difference_in_changes_between_members_as_percent_of_their_mean_size": null}, "PBEsol against r²SCAN+rVV10": {"on_each_member's_sign": {"agree": 3, "disagree": 0}, "on_each_pair's_order": {"agree": 1, "disagree": 0, "too_close_to_tell": 2}, "mean_difference": -43.3, "mean_absolute_difference_as_percent_of_the_mean_size": 2.0, "mean_absolute_difference_in_changes_between_members_as_percent_of_their_mean_size": null}}}]}